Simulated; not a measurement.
{"step": "SiCl3I* → SiCl2I* + Cl*", "face": "PtSi(011)", "about": "Part of a network of reactions for the thermal atomic layer deposition of PtSi on itself. The slab was cut from the crystal at rev-vdW-DF2's lattice (a = 5.657, b = 3.626, c = 5.967 Å), and is 8.2 Å thick, with its lowest 50% of atoms held and Si outermost. In rev-vdW-DF2 it had the lowest surface energy of 37 endings of 9 low-index faces that aren't polar, each in its smallest cell, at chemical potentials midway between those of the film's equilibria with its two neighbouring solids. In rev-vdW-DF2's tests of this slab with Cl, CO and an adatom, a finer k-mesh than the energies' moved an energy of adsorption by up to 0.02 eV (1.4%), and more held layers by 0.11 eV (9.7%), where the percentages are of those energies' mean size.", "method": "Plane-wave PAW DFT in our DFT code. rev-vdW-DF2 made the structures and vibrations, from starts that learned potentials proposed, and r²SCAN+rVV10, optB88-vdW and RPBE are single points on those structures. optB88-vdW is close kin to rev-vdW-DF2, so their agreement shows little, and RPBE has no dispersion, so it binds large fragments too weakly. A star marks what is adsorbed. Each fragment is alone in its cell on a clean face, where a film that grows is crowded and rough. Energies are electronic, with no zero-point energy unless they say so. The slab is Pt48Si48, with its lowest 48 atoms held, in a cell of 1.58 nm² by 27.5 Å, with a dipole correction. Its k-mesh is 2×2 shifted for structures and 2×2 shifted for energies, which are extrapolated from a Gaussian smearing of 0.2 eV. Each energy had a search for lower electronic states. rev-vdW-DF2's also tested for a magnet, and the other methods have spin only where it found one. Wavenumbers are with the slab held still, so by the reduced mass the stretch of a bond to one of its atoms is too low, by up to about half where that atom is much the lighter. Reactants and products are each at their lowest found, and apart, from runs that aren't among those timed here. For a metal complex that any cycle doses, a whole silane, H2, O2, O3 and N2O, that is only among the forms in which it lands from the gas. Free molecules and solids were relaxed in rev-vdW-DF2 too, in cells and meshes of their own, and each method has one cutoff for them and the slab. Atoms count as bonded within 1.22 times the sum of their covalent radii plus 0.1 Å, and hollows of different stacking aren't told apart.", "search": "The learned potential PET-MAD began 18 scans and 40 guesses with the bonds half made, and refined the lowest, which it also tried at 24 other places. Another learned potential climbed from 32 copies of the lowest tops. DFT tried 1 of the lowest paths, and a lower one may exist. Moves between sites and conformers are taken to be faster than the step. One calculator jumped between all these structures, which is the likely cause of any warning on its trajectory's energy.", "known_errors": ["Against 15 barriers of small molecules on Ru, Rh, Ir and NiAl, derived from measurements (three are those of functionals that match molecular beams, one of them RPBE), the mean absolute error was 0.41 eV (46% of the mean size) in rev-vdW-DF2, 0.50 (55%) in r²SCAN+rVV10, 0.35 (39%) in optB88-vdW and 0.16 (18%) in RPBE. On average rev-vdW-DF2 put the 7 from the gas 0.56 eV (77%) too low, the 5 splittings on the surface 0.29 eV (31%) too low and the 3 recombinations 0.28 eV (22%) too high. In rev-vdW-DF2, 29 differences between them of over 0.2 eV (0.87 on average) were 58% off, and 86% had the right sign. So rev-vdW-DF2 missed our pass mark (0.2 eV and 25%, with differences under 50% off and 85% right in sign). RPBE met it. Trends between faces are barely tested. No measured case had a halogen, a precursor or a large ligand, or was on Mo or a silicide.", "A random 162 steps were searched again on PET-MAD alone, about three times as hard and from another seed. In rev-vdW-DF2 its top was over 0.1 eV lower (about 14% of a typical barrier) in 24, and that much higher in 11. Only 10 of the lower ones were converged saddles that lead to the products, and those were at most 0.5 eV lower.", "As a test of the program alone, VASP made r²SCAN+rVV10 single points on the same structures for 1099 steps of smaller fragments without spin. Its barriers differed from our DFT code's by a mean 0.004 eV (0.6% of their mean size), and by at most 0.03."], "outcome": "The top is a saddle that was converged on DFT's forces, with a negative curvature along its mode. DFT relaxations from its two sides gave the structures before and after it. Those could stop at 0.05 eV/Å, so either may be a shelf and no true minimum.", "top_above_the_reactants_eV": {"rev-vdW-DF2": 0.38, "r²SCAN+rVV10": 0.46, "optB88-vdW": 0.42, "RPBE": 0.61, "range": "0.23 eV, 49% of their mean size (0.08 eV without RPBE)"}, "top_above_the_free_molecule_eV": {"rev-vdW-DF2": -0.1, "r²SCAN+rVV10": -0.07, "optB88-vdW": -0.18, "RPBE": 0.89, "range": "1.07 eV, 345% of their mean size (0.11 eV without RPBE)", "signs": "differ, but only by RPBE's"}, "reaction_energy_eV": {"rev-vdW-DF2": -1.54, "r²SCAN+rVV10": -1.78, "optB88-vdW": -1.49, "RPBE": -1.45, "range": "0.33 eV, 21% of their mean size (0.29 eV without RPBE)", "signs": "agree"}, "rates": {"about": "By transition-state theory, at kT/h over the highest in free energy of the top and the two sides, with no tunnelling, diffusion or count of equivalent paths. Where two fragments meet, a constant is per site, and is to be multiplied by both coverages. The adsorbate's atoms vibrate harmonically on a rigid slab, with imaginary modes and those under 50 cm⁻¹ raised to that, which understates the entropy of what is loosely bound.", "°C": [200, 300, 400], "forward": {"rev-vdW-DF2_zero_point_change_to_the_top_eV": -0.04, "rev-vdW-DF2_prefactor_over_the_top_at_300_°C_per_s": "7.6e+12", "log10_rate_constant_per_s": {"rev-vdW-DF2": [9.2, 9.9, 10.4], "r²SCAN+rVV10": [8.3, 9.1, 9.7], "optB88-vdW": [8.7, 9.5, 10.0], "RPBE": [6.7, 7.8, 8.6], "range": [2.5, 2.1, 1.8], "range_without_RPBE": [0.9, 0.8, 0.7]}}, "backward": {"rev-vdW-DF2_zero_point_change_to_the_top_eV": -0.03, "rev-vdW-DF2_prefactor_over_the_top_at_300_°C_per_s": "1.0e+13", "log10_rate_constant_per_s": {"rev-vdW-DF2": [-7.2, -3.6, -1.1], "r²SCAN+rVV10": [-10.7, -6.5, -3.6], "optB88-vdW": [-7.2, -3.6, -1.1], "RPBE": [-8.7, -4.9, -2.2], "range": [3.5, 2.9, 2.5], "range_without_RPBE": [3.5, 2.9, 2.5]}}, "from_the_gas": {"about": "Of an ideal gas that is trapped at every collision, and then either leaves or takes this step, on 15 sites a nm².", "collisions_per_site_and_s_at_10_Pa": [5000.0, 4500.0, 4200.0], "log10_chance_per_collision": {"rev-vdW-DF2": [-3.1, -3.1, -3.0], "r²SCAN+rVV10": [-3.4, -3.3, -3.3], "optB88-vdW": [-2.2, -2.3, -2.4], "RPBE": [-13.6, -11.8, -10.4], "range": [11.4, 9.5, 8.0], "range_without_RPBE": [1.2, 1.0, 0.9]}}}, "in_rev-vdW-DF2": {"apart": {"SiCl3I*": "no bond to the slab", "Cl*": "Cl to 1 Si", "SiCl2I*": "Si to 1 Si"}, "along_the_path": {"before": {"eV_against_the_top_on_the_structures_mesh": -0.37, "parting_Si2–Cl4_Å": 2.05, "bonded": "no bond to the slab"}, "top": {"eV_against_the_top_on_the_structures_mesh": 0.0, "parting_Si2–Cl4_Å": 2.26, "bonded": "Cl to 1 Si; I to 1 Si"}, "after": {"eV_against_the_top_on_the_structures_mesh": -0.56, "parting_Si2–Cl4_Å": 3.05, "bonded": "Cl to 1 Si; I to 1 Si"}}, "at_the_top": {"bonds_to_the_slab_Å": {"Cl4–Si(s)": [2.4], "I5–Si(s)": [2.88]}, "own_bonds_Å": {"Cl1–Si2": 2.07, "Si2–Cl3": 2.07, "Si2–Cl4": 2.26, "Si2–I5": 2.64}, "bader_charge_e": -0.31, "bader_charges_e": {"Cl1": -0.72, "Si2": 1.93, "Cl3": -0.7, "Cl4": -0.68, "I5": -0.14}, "work_function_eV": {"clean": 5.07, "with_it": 4.97}, "largest_move_of_a_slab_atom_Å": 0.16, "wavenumbers_cm-1": "76i 25 31 38 45 51 82 93 102 149 156 207 320 479 535", "structure_Å": "Cl1 0.00 0.00 2.76; Si2 1.69 1.09 3.25; Cl3 2.17 0.72 5.23; Cl4 3.33 -0.09 2.24; I5 1.56 3.49 2.16; Si(s) 3.29 -0.21 -0.16; Si(s) 0.98 5.35 0.04"}}, "notes": ["SiCl3I* is taken as it lands from the gas, with no full bond from its Si to the slab. A form with one may be much lower, and may be the one in which it lands on another face.", "Past the top further bonds part, to give SiCl2* + Cl* + I*, so the path doesn't end at the equation's products, and any backward rate follows only from detailed balance.", "In RPBE the reactant lies above the free molecule at this structure, so that method's rates here mean little."], "run_times": ["a search for a fragment's poses with the learned potential PET-MAD (101 atoms): 491 s on 16 vCPUs (AMD EPYC).", "a search for a step's saddles with the learned potential PET-MAD (101 atoms): 2,457 s on 16 vCPUs (AMD EPYC).", "rev-vdW-DF2 search for a saddle and its ends in our DFT code, with the learned potential PET-MAD choosing the steps, 2 runs (101 atoms): 727 to 1,657 s each on 16 vCPUs (AMD EPYC, Intel Xeon).", "rev-vdW-DF2 relaxation of a slab in our DFT code (96 atoms): 43 s on 16 vCPUs (AMD EPYC).", "rev-vdW-DF2 single point on a slab in our DFT code, with a search for lower electronic states, 3 runs (96 to 101 atoms): 36 to 480 s each on 16 vCPUs (AMD EPYC, Intel Xeon).", "r²SCAN+rVV10 single point on a slab in our DFT code, with a search for lower electronic states, 2 runs (96 to 101 atoms): 139 to 153 s each on 16 vCPUs (AMD EPYC).", "optB88-vdW single point on a slab in our DFT code, with a search for lower electronic states, 2 runs (96 to 101 atoms): 39 to 73 s each on 16 vCPUs (AMD EPYC).", "RPBE single point on a slab in our DFT code, with a search for lower electronic states, 2 runs (96 to 101 atoms): 25 to 33 s each on 16 vCPUs (AMD EPYC).", "searches for saddles and their ends with a learned potential, and not DFT (101 atoms): 15 s on one shared H100.", "rev-vdW-DF2 force constants of an adsorbate by finite differences in our DFT code (101 atoms): 652 s on 16 vCPUs (AMD EPYC)."]}